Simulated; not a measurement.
{"film": "amorphous InGaZnO₄", "defect": "one H in an oxygen vacancy", "method": "Plane-wave PAW DFT in VASP 6.6.1, with the potentials In_d, Ga_d_GW, Zn, O and H, at 450 eV, in a periodic amorphous cell of about 72 metal atoms, made self-consistent at the one k-point (¼, ¼, ¼). Each run begins with a rough one in PBEsol, which in a charged cell gives a BRMIX warning, as it starts from neutral atoms. Every run is a single point at a structure that r²SCAN relaxed in our DFT code, in a cell that a learned potential had quenched. A defect's structure is a minimum from a search about one site. It needn't be the lowest there, nor its charge the stable one. The cell has one defect for about 100 O, and a uniform background cancels any charge. Its O are matched to the perfect film's by the least movement, which also names any vacant site, and a distance from the defect is from the nearest of that site and its H. r²SCAN and LAK are meta-GGAs, and HSE06 is a screened hybrid. A quadrupole coupling, as NMR sees it, is C_Q = eQV_zz/h, where V_zz is the largest principal value in size of the electric field gradient at the nucleus, with the atoms at rest and no spin. η is that tensor's asymmetry, from 0 to 1, and near 1 the sign of C_Q means little. Q is 2.85783 for ²H, −25.58 for ¹⁷O, 772 for ¹¹⁵In, 107 for ⁷¹Ga and 122 for ⁶⁷Zn, in mb (Pyykkö, Mol. Phys. 116, 1328, 2018), the last good to 8%. The cores are frozen, so their polarisation is left out. The atoms described are any H, any hydroxyl's O, the nearest metal to any H on metal and, where electrons are trapped, the nearby metal or pair of metals whose spheres gain most s electrons in r²SCAN. Beside an H, those must also match the metals that hold the electrons in our DFT code. If that leaves no O or no metal, the most changed one is added, which is that within 4 Å whose 1s level the defect moves most, up or down. In, Ga and Zn count as bonded to O within 2.65, 2.35 and 2.5 Å, and to H within 2.45, 2.2 and 2.25, and H to O within 1.3.", "film's_making": "The film is modelled by 8 cubic, periodic and stoichiometric cells of 168 atoms, with no surface and no hydrogen of their own. A learned potential cooled each from a melt, at 10 K/ps from 1,900 to 700 K, at no pressure. r²SCAN relaxed the cells to zero pressure, though a cube keeps a shear stress of about 1 GPa, and aged them: it put a vacancy (neutral, and +2) or a proton at each O, or a hydride beside each metal atom, relaxed, undid that and relaxed again, and kept any form that was over 0.04 eV lower with no O–O or metal–metal bond. A wider search can still find lower ones. A sputtered or ALD film isn't made so, and its structure may differ.", "known_errors": "Against PySCF's r²SCAN with all electrons in 11 small molecules, the gradients at In, Ga and Zn were on average 10 to 12% too small with the usual potentials, and 2 to 4% with semicore ones, which free the next s and p shells. With either they were about 4% too small at O, and 3% too large at H. In four cells of amorphous InGaZnO₄, semicore potentials raised In's by 10%, Ga's by 9% and Zn's by 4%. No value here is corrected for that. In five defects' cells with the usual potentials, a cutoff of 600 eV or four k-points moved an element's in r²SCAN by under 1% on average. No larger cell was tried, and no second code has repeated a film.", "lab_check": "Against seven measured couplings of Zn, Ga and O in crystalline oxides and hydroxides, r²SCAN's median miss was 20%, which misses our bar of 15%, LAK's 20% and HSE06's 18%. r²SCAN's were 20 to 26% too small at three Ga, 43% at the one Zn, and up to 17% too large at three O. With semicore potentials, which we tried afterwards, its median miss was 18%. We found none at In or H, or in a film.", "series": "Quadrupole couplings: single H atoms in oxygen vacancies in amorphous InGaZnO₄", "cell": {"name": "cell 2, site 100", "atoms_with_no_defect": "In24 Ga24 Zn24 O96", "side_Å": 12.93, "film's_density_g/cm³": 5.84}, "charge": "+1", "hydrogen_is": "H on metal", "metals_about_the_vacant_site_in_the_perfect_film": "InGaZn", "atoms_within_4_Å_of_the_defect_or_described_below,_by_their_numbers_in_this_cell,_xyz_in_Å": "the vacant site: 0.72 -0.55 0.76; H 167: 0.00 0.00 0.00; In 1: -1.67 0.08 -0.59; O 139: 0.12 -2.06 1.67; In 7: -0.30 -0.01 2.30; O 91: 1.49 1.01 1.75; Ga 36: 2.46 0.84 0.23; Zn 69: 2.01 -2.30 1.80; O 136: -2.18 0.60 1.60; O 143: 2.88 -0.50 -1.01; O 164: -1.12 2.64 -0.32; O 123: 1.89 2.05 -1.06; O 155: -1.39 -0.33 -2.65; O 166: 0.18 -2.70 -1.36; O 116: -2.58 -1.79 0.08; In 3: -1.08 -3.34 0.16; In 23: 0.01 2.86 -2.05; O 118: 3.39 -1.70 2.87; O 120: -0.80 -1.07 4.09; Zn 59: -0.79 -2.21 -2.92; O 153: 2.78 -3.68 0.64; Zn 68: -0.08 -3.18 3.34; O 81: 4.24 0.81 0.96; In 18: 2.49 0.62 -2.79; O 159: 0.16 1.45 3.96; Ga 46: 1.93 2.12 3.28; O 140: -3.46 1.03 -1.38; Zn 60: -3.35 -1.00 1.75; O 117: 0.72 1.55 -3.51", "nuclei": [{"nucleus": "²H of atom 167", "is": "an H on metal", "neighbours_(and_how_many_O_each_metal_has)": "In at 1.78 Å (5 O), In at 2.31 Å (5 O); nearest O at 2.51 and 2.66 Å", "C_Q_MHz": {"r²SCAN": 0.052, "LAK": 0.055, "HSE06": 0.053}, "η": {"r²SCAN": 0.32, "LAK": 0.33, "HSE06": 0.33}}, {"nucleus": "¹⁷O of atom 139", "is": "the most changed O within 4 Å", "neighbours_(and_how_many_O_each_metal_has)": "Zn at 1.91 Å (4 O), Zn at 2.01 Å (5 O), In at 2.18 Å (5 O), In at 2.32 Å (6 O)", "from_the_defect_Å": 1.87, "in_the_perfect_film": "Zn at 1.95 Å (4 O), Zn at 1.97 Å (4 O), In at 2.14 Å (6 O), In at 2.28 Å (6 O)", "moved_from_there_Å": 1.3, "in_the_perfect_film_in_r²SCAN": {"C_Q_MHz": -2.77, "η": 0.72}, "C_Q_MHz": {"r²SCAN": 2.27, "LAK": 2.14, "HSE06": 2.37}, "η": {"r²SCAN": 0.41, "LAK": 0.39, "HSE06": 0.47}}, {"nucleus": "¹¹⁵In of atom 1", "is": "the nearest metal to an H on metal", "neighbours": "O at 2.12, 2.17, 2.19, 2.31 and 2.63 Å; H at 1.78 Å; nearest metal Zn at 3.08 Å", "from_the_defect_Å": 1.78, "in_the_perfect_film": "O at 2.09, 2.10, 2.23, 2.24 and 2.25 Å; nearest metal Zn at 3.02 Å", "moved_from_there_Å": 0.11, "in_the_perfect_film_in_r²SCAN": {"C_Q_MHz": 304, "η": 0.31}, "C_Q_MHz": {"r²SCAN": -298, "LAK": -296, "HSE06": -310}, "η": {"r²SCAN": 0.79, "LAK": 0.78, "HSE06": 0.79}}], "other_atoms_within_4_Å": {"columns": "the atom (and its neighbours), its distance from the defect in Å, C_Q in MHz in the perfect film in r²SCAN, the same here in r²SCAN, LAK and HSE06, and η here in r²SCAN", "rows": ["In 7 (5 O and 1 H, was 5 O) 1.92 -189 -76 -76 -78 0.75", "O 91 (InGa2, was In2Ga2) 2.00 2.03 5.08 4.71 5.34 0.33", "Ga 36 (4 O, was 5 O) 2.29 10.2 27.8 27.9 28.6 0.66", "Zn 69 (4 O) 2.41 22.0 34.1 34.8 34.7 0.66", "O 136 (In2GaZn) 2.77 -2.51 -2.87 -2.71 -3.02 0.73", "O 143 (In2Ga) 2.79 3.50 3.06 2.85 3.19 0.58", "O 164 (In4) 2.89 -2.32 3.55 3.32 3.71 0.51", "O 123 (In3Ga) 2.98 3.12 3.60 3.44 3.68 0.97", "O 155 (InGaZn2) 3.01 -2.79 -1.51 -1.34 -1.69 0.34", "O 166 (In2Zn) 3.03 5.32 5.19 4.81 5.42 0.52", "O 116 (In2Zn2, was In2Zn) 3.14 4.65 2.05 1.87 2.23 0.17", "In 3 (6 O) 3.38 124 -207 -206 -219 0.48", "In 23 (5 O) 3.52 -164 -173 -171 -183 0.59", "O 118 (In2Zn) 3.59 5.15 4.92 4.55 5.15 0.12", "O 120 (InGaZn2, was InGaZn) 3.70 4.87 3.63 3.37 3.76 0.74", "Zn 59 (4 O) 3.75 19.7 18.5 18.8 18.9 0.29", "O 153 (In2GaZn) 3.75 -2.27 -1.85 -1.76 -1.91 0.37", "Zn 68 (5 O, was 4 O) 3.76 43.2 36.3 37.1 36.9 0.76", "O 81 (In2GaZn) 3.77 2.31 -2.00 -1.98 -2.04 0.77", "In 18 (5 O) 3.79 184 -146 -145 -157 0.83", "O 159 (InGa2Zn) 3.80 -2.72 -2.36 -2.24 -2.50 0.59", "Ga 46 (5 O) 3.86 -21.8 -20.7 -20.9 -21.6 0.88", "O 140 (In2GaZn) 3.87 -2.20 -2.30 -2.23 -2.36 0.53", "Zn 60 (4 O) 3.91 21.4 -14.6 -14.8 -15.2 0.81", "O 117 (In2GaZn) 3.91 2.47 2.71 2.53 2.88 0.52"]}, "run_times": ["r²SCAN ground state, with core levels and field gradients, in VASP, 2 runs (168 atoms): 833 to 1,333 s each on 16 vCPUs (AMD EPYC, Intel Xeon).", "LAK ground state, with core levels and field gradients, in VASP (168 atoms): 1,054 s on 16 vCPUs (Intel Xeon).", "HSE06 ground state, with core levels and field gradients, in VASP (168 atoms): 3,112 s on 16 vCPUs (Intel Xeon)."]}